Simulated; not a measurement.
{"formula": "Mn(SO4)F", "space_group": "C2/c", "property": "orbital make-up of the electronic states", "method": {"name": "r²SCAN+U (U = 1.7 eV on Mn), with Löwdin's projections of the states", "program": "our DFT code", "known_error": "In our tests on eleven compounds of Cr to Ni, VASP's U, which acts on other orbitals than our DFT code's, gave the d states 1 to 9 points more of the valence edge, in one made the lowest empty state another band's, and moved the d states' centre up by up to 0.4 eV and the anion's p down by up to 0.6 in the five where those were compared, while another choice of orbitals often changes a share by 10 to 60% of itself."}, "notes": ["Our DFT code projects the states on free atoms' orbitals, made orthogonal by Löwdin's method, and our own script averages over energy, so counts and shares are approximate.", "A shell's centre is the mean energy of the middle 80% of its filled states, over all its element's atoms, and its marks are the means around their 10% and 90% points. Its count includes its share of the bonds, so a formally empty shell has one too.", "What a shell has below the lowest energy that is counted, as in the 2s bands of N, O and F, is left out, so its count can be short.", "Energies are from the valence-band top, and states are counted down to −12 eV. A shell may have gaps between its marks, so its centre is a mean and needn't be a level. Weight in a distant band can pull a mark far out, and the centre too.", "The U lowers the filled states of the shell that it acts on and raises the empty ones, so these figures depend on its size.", "The shares of the highest filled and the lowest empty state are means over any states that are degenerate with them. Those within 0.3 eV can differ, since a flatter band nearby can outweigh that state.", "The rest of the states lies in shells that aren't named, such as most elements' outer s, or in no orbital, as between the atoms. Most metals' empty p shells aren't projected on, so their neighbours' counts and shares take in part of that weight.", "The remaining notes are on the crystal's structure and ground state.", "In our tests on oxides, the gap in r²SCAN with a U missed measured ones by 0.5 eV on average, and was about as often too wide as too narrow.", "r²SCAN+U can choose the wrong magnetic order, or give one to a crystal that really has none."], "caution": "The crystal's structure or ground state is in some doubt; see the notes after the results.", "structure": {"cell": {"a": 7.156, "b": 7.35, "c": 7.096, "beta": 117.62}, "sites": [["Mn", "4c", 0.25, 0.25, 0], ["S", "4e", 0, 0.1359, 0.25], ["O", "8f", 0.1, 0.2652, 0.1608], ["O", "8f", 0.1603, 0.0266, 0.4196], ["F", "4e", 0, 0.6753, 0.25]], "relaxed_in": "r²SCAN+U (U = 1.7 eV on Mn)", "starting_structure": "a calculated one, made by putting other elements into a structure from the Materials Project or the Crystallography Open Database and relaxing it with the learned potential PET-OMat"}, "values": {"filled_shells": {"Mn 3d": {"electrons_per_atom": 4.8, "centre_eV": -3.93, "lower_mark_eV": -6.8, "upper_mark_eV": -1.2}, "S 3p": {"electrons_per_atom": 1.2, "centre_eV": -6.97, "lower_mark_eV": -8.0, "upper_mark_eV": -3.6}, "O 2p": {"electrons_per_atom": 4.9, "centre_eV": -3.74, "lower_mark_eV": -8.0, "upper_mark_eV": -1.1}, "F 2p": {"electrons_per_atom": 5.6, "centre_eV": -4.3, "lower_mark_eV": -6.3, "upper_mark_eV": -2.5}}, "shares_within_0.3_eV_of_the_valence_band_top_percent": {"O 2p": 52, "Mn 3d": 35, "F 2p": 7, "S 3p": 1, "the rest": 4}, "shares_within_0.3_eV_of_the_conduction_band_bottom_percent": {"Mn 3d": 68, "O 2p": 15, "F 2p": 5, "S 3p": 1, "the rest": 10}, "shares_of_the_highest_filled_state_percent": {"O 2p": 53, "Mn 3d": 34, "F 2p": 9, "S 3p": 1, "the rest": 3}, "shares_of_the_lowest_empty_state_percent": {"Mn 3d": 71, "O 2p": 12, "F 2p": 4, "S 3p": 2, "the rest": 11}}, "ground_state": {"method": "r²SCAN+U", "program": "our DFT code", "energy_above_hull_meV_per_atom": 16, "magnetic_order": "antiferromagnetic"}, "notes_on_the_results": {"notes": ["The remaining notes are on the crystal's structure and ground state.", "The crystal lies 16 meV per atom above another structure of this formula, one built by analogy with a form of FeSO₄F, in space group P-1.", "In rougher runs, whose k-points may differ, another magnetic order has nearly the lowest one's energy, and a gap in r²SCAN+U that is about 0.4 eV wider.", "The electrons with a U may settle in several states, and this is the lowest that a search found in this cell."]}, "run_times": {"this_property": ["Our DFT code, r²SCAN+U single point with density of states (28 atoms, 100 k-points, 648-point k-mesh for the density of states, spin-polarised): 92 s on 16 vCPUs (AMD EPYC)."]}}